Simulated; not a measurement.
{"formula": "YRhSi", "space_group": "Pnma", "property": "surface energy and work function", "of": {"face": "(1 0 0)", "terminations": ["Rh, with Si at 0.35 Å beneath it as cut", "2 Y, with Rh at 1.05 Å beneath it as cut"]}, "method": {"name": "r²SCAN on a slab", "program": "dft", "known_error": "In our r²SCAN tests, work functions were 0.2 eV too low on average and up to 0.7 (37 faces of 16 crystals), and five elements' mean surface energies within 21% of measurement; compounds' are untested."}, "notes": ["The surface stress is rough: in our test on one face of a metal, it went from 0.8 to 1.9 N/m with the mesh and the thickness.", "The cut breaks 19.2 Y–Rh (2.96 to 3.32 Å), 16.0 Y–Si (2.96 to 3.02 Å), 6.4 Rh–Si (2.46 Å) and 6.4 Y–Y (3.56 Å) bonds per nm², for the two new faces together.", "The slab's two sides differ, so its energy and stress are their means, and any pair of numbers is in the order of the terminations.", "The slab is bare and stoichiometric. A learned potential (PET-OMat) chose its cut and starting positions, from which r²SCAN relaxed it, with its middle held. A reconstruction may have been missed, and no other thickness was tried."], "values": {"mean_surface_energy_J_per_m2": 1.78, "work_function_eV": [4.99, 3.15], "mean_tensile_surface_stress_averaged_over_directions_N_per_m": 2.2, "outer_atoms_move_out_from_slab_middle_A": [{"Rh": -0.39}, {"Y": -0.09}]}, "structure": {"cell": {"a": 6.894, "b": 4.228, "c": 7.402}, "sites": [["Y", "4c", -0.0002, 0.25, 0.1907], ["Rh", "4c", 0.3477, 0.25, 0.9317], ["Si", "4c", 0.2026, 0.25, 0.6027]], "relaxed_in": "r²SCAN", "starting_structure": "a calculated one from the Materials Project", "slab": {"atoms": 24, "thickness_A": 13.8, "surface_cell": {"a": 4.23, "b": 7.4, "gamma": 90.0}}}, "ground_state": {"method": "r²SCAN", "program": "dft", "energy_above_hull_meV_per_atom": 0, "magnetic_order": "none"}, "notes_on_the_results": {"notes": ["Another cut of this face gives 1.75 J/m²."]}, "run_times": {"this_property": ["The learned potential PET-OMat, first guess at the structure, which DFT may not use (12 atoms): 9 s on 4 vCPUs (Intel Xeon).", "The learned potential PET-OMat, screening and relaxations of candidate slabs, 3 runs (at most 112 atoms): from 67 s (1 face) to 3.2 min (14 faces) on 16 vCPUs (AMD EPYC), summing to 5.5 min.", "r²SCAN relaxation in a fixed cell, 4 runs (cell with vacuum): from 25 s (24 atoms, 45 k-points, 6 steps) to 81 s (48 atoms, 27 k-points, 6 steps) on 16 vCPUs, summing to 3.9 min.", "r²SCAN single point, 2 runs: 63 s (12 atoms, 1,014 k-points) and 4.5 min (36 atoms, 78 k-points, cell with vacuum) on 4 vCPUs (Intel Xeon).", "r²SCAN single point, 6 runs: from 21 s (24 atoms, 104 k-points, cell with vacuum) to 1.8 min (48 atoms, 52 k-points, cell with vacuum) on 16 vCPUs, summing to 6.0 min.", "Together these used 4.5 vCPU-hours.", "These runs were for 4 cuts of its faces together."]}}